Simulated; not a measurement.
{"formula": "CaAg2V4O12", "space_group": "P4/nbm", "property": "Seebeck coefficient against doping and temperature", "of": {"carriers": "electrons"}, "method": {"name": "Boltzmann equation at a constant relaxation time, on HSE06's bands with spin–orbit coupling, as our own script fitted them to its levels and r²SCAN's", "program": "The DFT code and BoltzTraP2 26.3.1", "known_error": "In our only tests with gaps over 1 eV in r²SCAN, on three oxides and TiCoSb, whose gaps reach 2.2 eV, it fell short of all 14 measured coefficients, typically by a third."}, "notes": ["BoltzTraP2 interpolated the bands from 41 k-points that symmetry leaves distinct, and misses further points near the edges by about 3 meV.", "Each mass is that of one parabolic band with as many electrons and the same conductivity or Seebeck coefficient.", "The values without an axis are for grains of all orientations side by side.", "While one sign of carrier conducts, the coefficient depends on how the relaxation time changes with energy, and not on its length. The second set of values has scattering in proportion to the density of states, which in doped crystals missed measurements by more, nearly always falling short, and sometimes had the wrong sign.", "Doping only moves the Fermi level in the static crystal's bands, which is crude at 10²¹ per cm³. Phonon drag and polarons are left out, and whether the crystal can be so doped or so heated isn't calculated.", "The remaining notes are on the crystal's structure and ground state.", "r²SCAN puts Cu's and Ag's filled d levels too high, so such a compound's gap is typically 0.8 to 1.5 eV too narrow, and can close."], "caution": "Some of these results are doubtful; see the notes after them.", "structure": {"origin_choice": 2, "cell": {"a": 10.337, "c": 4.972}, "sites": [["Ag", "4e", 0, 0, 0], ["Ca", "2a", 0.25, 0.25, 0], ["V", "8l", 0.5267, 0.25, 0.5], ["O", "8m", 0.1299, 0.8701, 0.353], ["O", "16n", 0.0606, 0.1815, 0.2596]], "relaxed_in": "r²SCAN", "starting_structure": "a calculated one from the Materials Project"}, "values": {"net_doping_per_cm3": [1e+18, 1e+19, 1e+20, 1e+21], "seebeck_coefficient_microvolt_per_K": {"300 K": [-732, -534, -335, -135], "600 K": [-774, -576, -377, -175], "900 K": [-800, -601, -403, -202]}, "seebeck_coefficient_with_scattering_by_density_of_states_microvolt_per_K": {"300 K": [-713, -514, -317, -121], "600 K": [-759, -561, -362, -160], "900 K": [-786, -588, -389, -188]}, "seebeck_coefficient_by_axis_microvolt_per_K": {"a": {"300 K": [-748, -550, -351, -152], "600 K": [-785, -587, -388, -186], "900 K": [-807, -609, -410, -209]}, "c": {"300 K": [-717, -519, -320, -116], "600 K": [-761, -562, -364, -162], "900 K": [-790, -592, -393, -193]}}, "conductivity_over_relaxation_time_1e18_per_ohm_m_s": {"300 K": [0.0037, 0.037, 0.37, 3.2], "600 K": [0.0024, 0.024, 0.23, 2.1], "900 K": [0.0016, 0.016, 0.16, 1.4]}, "conductivity_over_relaxation_time_by_axis_1e18_per_ohm_m_s": {"a": {"300 K": [0.0027, 0.027, 0.27, 2.6], "600 K": [0.0019, 0.019, 0.19, 1.8], "900 K": [0.0014, 0.014, 0.13, 1.2]}, "c": {"300 K": [0.0057, 0.057, 0.56, 4.6], "600 K": [0.0032, 0.032, 0.32, 2.7], "900 K": [0.002, 0.02, 0.2, 1.8]}}, "fermi_level_above_the_conduction_band_bottom_eV": {"300 K": [-0.17, -0.11, -0.05, 0.02], "600 K": [-0.39, -0.27, -0.15, -0.02], "900 K": [-0.62, -0.45, -0.27, -0.08]}, "conductivity_mass_in_electron_masses": {"300 K": [7.6, 7.6, 7.7, 8.7], "600 K": [12, 12, 12, 14], "900 K": [18, 18, 18, 20]}, "seebeck_mass_in_electron_masses": {"300 K": [6.4, 6.3, 6.3, 5.3], "600 K": [4.4, 4.4, 4.3, 3.9], "900 K": [3.6, 3.6, 3.5, 3.3]}, "highest_power_factor_over_relaxation_time_1e10_W_per_m_K2_s": {"300 K": 6.7, "600 K": 6.5, "900 K": 5.8}, "doping_at_that_power_factor_per_cm3": {"300 K": 5e+20, "600 K": 8e+20, "900 K": 1e+21}, "seebeck_coefficient_at_that_power_factor_microvolt_per_K": {"300 K": -189, "600 K": -199, "900 K": -202}, "gap_of_these_bands_eV": 3.09}, "ground_state": {"method": "r²SCAN", "program": "dft", "energy_above_hull_meV_per_atom": 0, "magnetic_order": "none"}, "notes_on_the_results": {"notes": ["The electrons are so heavy that they may hop rather than move in bands, which the calculation assumes.", "The bands are r²SCAN's, corrected by a fit to HSE06's own levels at 35 k-points. Near the edges the fit misses a point that is left out of it by about 4 meV, on average.", "The bands have a gap of 3.09 eV, against a gap of 1.97 eV in r²SCAN with spin–orbit coupling.", "Within 0.3 eV of their bottom, the conduction bands have minima at Z (one valley), at Γ (one valley, 0.01 eV higher), at a point near k = (0.5, 0.5, 0.31) (2 valleys, 0.01 eV higher), at R (2 valleys, 0.06 eV higher) and further off at other points. Here k is in the reciprocal axes of the conventional cell. Near the conduction band's bottom the fit misses one of HSE06's own levels by 25 meV, so a valley there may be only the fit's, and the electrons' masses and coefficients may be well off. Valleys with a barrier of under 15 meV between them count as one.", "The highest power factor is sought among the dopings of 10¹⁷ to 10²¹ per cm³ that give the coefficient the carriers' own sign, and leave the Fermi level within 0.5 eV of the gap. At 900 K it is still rising at one of those limits."]}, "run_times": {"this_property": ["r²SCAN+SOC single point with band energies, 4 runs (38 atoms, 24 k-points): from 57 s (bands at 15 k-points) to 1.7 min (bands at 27 k-points) on 16 vCPUs (Intel Xeon), summing to 5.5 min.", "Gaussian-process model of a hybrid's correction to the bands, 3 runs: 2 s each on 4 vCPUs (AMD EPYC), summing to 6 s.", "HSE06+SOC single point with band energies, 5 runs (38 atoms, 8 k-points, bands at 6 k-points, light settings): 3.5 to 5.4 min each on 32 vCPUs (Intel Xeon), summing to 22 min.", "BoltzTraP2, band interpolation and Boltzmann transport (38 atoms, 25 bands, 41 irreducible k-points): 5 s on 4 vCPUs (AMD EPYC).", "BoltzTraP2, band interpolation and search for valleys (38 atoms, 25 bands, 41 irreducible k-points): 2 s on 4 vCPUs (AMD EPYC).", "Together these used 13 vCPU-hours."]}}